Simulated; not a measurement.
{"formula": "Gd5O4(SeO3)2Cl3", "space_group": "C2/m", "property": "effective masses", "method": {"name": "r²SCAN without spin–orbit coupling or phonons, as the bare bands' conductivity masses, averaged over each edge's carriers at 300 K", "program": "The DFT code and BoltzTraP2 26.3.1"}, "notes": ["A carrier's mass is the harmonic mean over directions.", "The distance to the next band is the least at one k-point, among the states within 0.1 eV of the edge.", "Spin–orbit coupling on its heavy atoms can change the masses markedly.", "The moments are held in their order, which a real crystal may have lost at 300 K. Another order, even of nearly the same energy, can halve or double a heavy mass.", "Values are capped at 50 mₑ. A heavier mass is only rough, and the interpolation's noise can make it far too light.", "The remaining notes are on the crystal's structure and ground state.", "The gap in r²SCAN is typically 20 to 30% too narrow, by our tests.", "r²SCAN can choose the wrong magnetic order, or give one to a crystal that really has none."], "caution": "Some of these results are doubtful; see the notes after them.", "structure": {"cell": {"a": 12.347, "b": 5.493, "c": 9.874, "beta": 89.63}, "sites": [["Gd", "2a", 0, 0, 0], ["Gd", "4i", 0.288, 0, 0.1053], ["Gd", "4i", 0.3995, 0, 0.763], ["Se", "4i", 0.0911, 0, 0.6848], ["Cl", "2d", 0, 0.5, 0.5], ["Cl", "4i", 0.1646, 0, 0.3514], ["O", "4i", 0.2228, 0, 0.7188], ["O", "8j", 0.0548, 0.2364, 0.7938], ["O", "8j", 0.1445, 0.2545, 0.0593]], "relaxed_in": "r²SCAN", "starting_structure": "a calculated one from the Open Quantum Materials Database"}, "values": {"electron_mass_mₑ": 8.2, "electron_masses_by_direction_mₑ": {"along b": 3.1, "at 19° from the normal to the bc plane": 32, "at 19° from c": "over 50"}, "electron_density_of_states_mass_mₑ": 6.0, "effective_density_of_conduction_states_at_300_K_per_cm3": 3.7e+20, "distance_to_the_next_conduction_band_of_its_spin_eV": 0.01, "hole_mass_mₑ": 2.2, "hole_masses_by_direction_mₑ": {"along b": 0.75, "along a": "over 50", "along c": "over 50"}, "hole_density_of_states_mass_mₑ": 5.1, "effective_density_of_valence_states_at_300_K_per_cm3": 2.9e+20, "distance_to_the_next_valence_band_of_its_spin_eV": 0.13}, "ground_state": {"method": "r²SCAN", "program": "dft", "energy_above_hull_meV_per_atom": 0, "magnetic_order": "antiferromagnetic", "kind_of_order_is_decided_in_this_method": false}, "notes_on_the_results": {"notes": ["Electrons: 3.11 mₑ along b, 32.3 at 19° from the normal to the bc plane and 81 at 19° from c, with a harmonic mean of 8.22. Their density-of-states mass, with all bands and valleys, is 5.98 mₑ. At the edge's own wavevector, the next band of its spin lies 0.25 eV higher. Among the states within 0.1 eV of the edge, that vertical distance falls to about 0.01 eV.", "Holes: 0.75 mₑ along b, 190 along a and 7100 along c, with a harmonic mean of 2.24. Their density-of-states mass, with all bands and valleys, is 5.06 mₑ. At the edge's own wavevector, the next band of its spin lies 0.15 eV lower. Among the states within 0.1 eV of the edge, that vertical distance falls to about 0.13 eV.", "HSE06 puts a band edge in another valley, so the masses may differ from these.", "The conduction bottom may be gadolinium's empty 4f level, as it chiefly was in 13 of the 29 crystals with Gd and a gap over 4 eV whose edges we analysed. The electrons' masses then depend strongly on where that level falls, and in one repeat a second code's was nearly three times as heavy.", "The magnetic cell is twice as large as the crystal's primitive cell. That folds the bands, so the next band can be the same one, brought from another wavevector.", "The remaining notes are on the crystal's structure and ground state.", "The magnetic order is undecided, since the lowest states are too close to rank with confidence."], "on_the_method": {"known_error": "We have no test on magnets or on bands as narrow as its electrons', whose masses depend strongly on the functional, and whose real carriers often hop as small polarons."}}, "run_times": {"this_property": ["r²SCAN single point with band energies, 10 runs (40 atoms, 60 k-points, spin-polarised): from 28 s (bands at 1 k-point) to 5.3 min (bands at 160 k-points) on 16 vCPUs (Intel Xeon), summing to 27 min.", "BoltzTraP2, band interpolation and Boltzmann transport (40 atoms, 44 bands, 454 irreducible k-points): 7 s on 4 vCPUs (AMD EPYC).", "Together these used 7.2 vCPU-hours."]}}